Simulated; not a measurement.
{"formula": "Cs3AuSe", "space_group": "P2_1/m", "property": "Mössbauer parameters", "of": {"nucleus": "197Au"}, "method": {"name": "r²SCAN+rVV10", "program": "dft", "known_error": "Those of linear gold(I) were 11 to 38% too small, and those of square-planar gold(III) up to 1.9 mm/s off, most of all where the measured one is near zero."}, "notes": ["Spin–orbit coupling is left out, which can move the gradients at and beside Au. In our tests it moved some heavy elements' by next to nothing, and Bi's in Bi₂Se₃ by over half.", "The line was fitted to shifts from −1.47 to +2.45 mm/s, so one outside that range may be further off."], "caution": "The crystal's structure or ground state is in some doubt; see the notes after the results.", "values": {"sites": {"Au": {"isomer_shift_mm_per_s": null, "quadrupole_splitting_mm_per_s": -3.07, "Vzz_1e21_V_per_m2": -26.5, "asymmetry": 0.77, "Vzz_axis": "along b"}}}, "structure": {"cell": {"a": 9.063, "b": 5.224, "c": 9.439, "beta": 113.51}, "sites": [["Cs", "2e", 0.0601, 0.25, 0.1999], ["Cs", "2e", 0.3293, 0.25, 0.9301], ["Cs", "2e", 0.631, 0.25, 0.4196], ["Au", "2e", 0.0497, 0.25, 0.5583], ["Se", "2e", 0.6698, 0.25, 0.8204]], "relaxed_in": "r²SCAN+rVV10", "starting_structure": "a calculated one from the Alexandria database"}, "ground_state": {"method": "r²SCAN+rVV10", "program": "dft", "energy_above_hull_meV_per_atom": 16, "magnetic_order": "none"}, "notes_on_the_results": {"notes": ["The parameters are for atoms at rest. Velocities are for the γ ray of 77.3 keV. The splitting has the sign of eQVzz, for the ground level's tabulated quadrupole moment Q of +547 mb (Stone, IAEA, INDC(NDS)-0833, 2021).", "At Au the isomer shift comes out as +6.90 mm/s.", "By Löwdin's projections in the DFT code, Au's d orbitals hold 9.77 electrons, and dxy + dx²−y² − (dxz + dyz)/2 − dz² is +0.01, with z along the axis of Vzz. These counts move charge from anions to cations, so they compare only between sites with like neighbours, and to about 0.03 electron. A positive imbalance makes Vzz more positive, but uneven p orbitals, which aren't counted, often outweigh it.", "The isomer shift is against a source in Pt, from the density at the nucleus by a straight line that is fitted to the measured shifts of 12 sites. It misses those by nearly a fifth of their range, so the shift isn't given as a value.", "The remaining notes are on the crystal's structure and ground state.", "The crystal's relaxation began in space group P-1 with 10 atoms in the primitive cell, and ended within 0.03 Å of the higher symmetry of space group P2_1/m.", "At its size, the gap in r²SCAN+rVV10 is typically 20 to 40% too narrow, by our tests, and can be under half the real one."]}, "run_times": {"this_property": ["r²SCAN+rVV10 single point with electric field gradients (10 atoms, 96 k-points): 87 s on 4 vCPUs (Intel Xeon).", "r²SCAN+rVV10 single point (10 atoms, 96 k-points): 20 s on 16 vCPUs (Intel Xeon).", "Together these used 11 vCPU-minutes."]}}